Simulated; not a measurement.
{"formula": "MgFeAs", "space_group": "P4/nmm", "property": "magnetic ordering temperature, exchange couplings and magnons", "method": {"name": "r²SCAN linear response, with a classical Monte Carlo", "program": "The DFT code and UppASD 6.0.2"}, "notes": ["These values belong to the calculated collinear order, which may well not be the real one, and another order would have others.", "The spins are turned slightly, with all the electrons free to relax, and the energy is mapped on E = −Σ J e·e over pairs of unit vectors, so a positive J favours parallel spins.", "The response is on a k-mesh of 144 points, with 132 empty bands and a smearing of 0.05 eV.", "The Curie–Weiss temperature is much rougher than an ordering temperature, and can have the wrong sign where couplings compete.", "A coupling's neighbours are the number of such pairs that an atom of its first site has, on average.", "The remaining notes are on the crystal's structure and ground state.", "r²SCAN puts the magnetic metals Cr, Fe and Co too low in energy beside many of their compounds, so one that has been made can seem unstable, most of all where that element is among its competing phases.", "In square sheets of Fe in tetrahedra, r²SCAN gives moments that are too large, and often a gap. Real crystals with such sheets are mostly metals, with smaller moments or, as in FeSe and LiFeAs, no magnetic order.", "r²SCAN can give a metal moments that are too large, or that the real one lacks, and can choose the wrong order."], "caution": "Some of these results are doubtful; see the notes after them.", "values": {"neel_temperature_K": 993, "mean_field_temperature_K": 2000, "curie_weiss_temperature_K": 1910, "model_keeps_the_order": true, "magnon_bandwidth_meV": 524, "fastest_magnon_speed_km_per_s": 13, "slowest_magnon_speed_km_per_s": 7.2, "mean_spins_with_what_they_induce_μB": {"Fe": 2.94}, "chief_couplings": [{"pair": "Fe–Fe", "distance_Å": 2.72, "neighbours": 4, "spins": "parallel", "J_meV": 108.0}, {"pair": "Fe–Fe", "distance_Å": 3.85, "neighbours": 4, "spins": "parallel", "J_meV": 35.6}, {"pair": "Fe–Fe", "distance_Å": 6.08, "neighbours": 8, "spins": "parallel", "J_meV": -7.1}, {"pair": "Fe–Fe", "distance_Å": 7.61, "neighbours": 8, "spins": "opposed", "J_meV": -0.6}]}, "structure": {"origin_choice": 2, "cell": {"a": 3.847, "c": 6.565}, "sites": [["Mg", "2c", 0.25, 0.25, 0.331], ["Fe", "2a", 0.75, 0.25, 0], ["As", "2c", 0.25, 0.25, 0.7417]], "relaxed_in": "r²SCAN", "starting_structure": "a calculated one from the Alexandria database"}, "ground_state": {"method": "r²SCAN", "program": "dft", "energy_above_hull_meV_per_atom": 54, "magnetic_order": "antiferromagnetic"}, "notes_on_the_results": {"notes": ["In this calculation it is an insulator, with a gap of 0.15 eV. That is judged on a k-mesh, between whose points so narrow a gap may close.", "All of one atom's couplings add up to: Fe +516 meV. In such a sum each counts as positive where it favours this order. The model fades them out between 7 and 14 Å, and each sum is of the faded ones, though the chief couplings are given whole. In the model, parallel spins lie 11 meV per spin above this order, with the structure held.", "In the model this order is stable against every small turn, so no spiral, canting or other order lies lower.", "The magnons are from linear spin-wave theory without anisotropy. The highest magnons lie above this calculation's gap of about 0.15 eV, though the theory assumes that they lie far below the electrons' own excitations. So their bandwidth may be far too high."]}, "run_times": {"this_property": ["r²SCAN single point (12 atoms, 72 k-points, spin-polarised, light settings): 8 s on 4 vCPUs (Intel Xeon).", "r²SCAN single point with exchange couplings (12 atoms, 144 k-points, spin-polarised): 4.0 min on 16 vCPUs (Intel Xeon).", "UppASD, classical Heisenberg Monte Carlo temperature scan with the model's ground state and spin waves (4 spins and 488 couplings per cell, supercells of some thousands of spins): 38 s on 16 vCPUs (Intel Xeon).", "Together these used 74 vCPU-minutes."]}}